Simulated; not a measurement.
{"formula": "Zr3Zn3N", "space_group": "Fd-3m", "property": "orbital make-up of the electronic states", "method": {"name": "r²SCAN, with Löwdin's projections of the states", "program": "our DFT code", "known_error": "In our tests on 61 crystals, our DFT code and VASP agreed within 0.05 eV on a centre and 1 point on a share nine times in ten, but another choice of orbitals often changes a share by 10 to 60% of itself, and typically moves a centre by 0.1 eV, or by 0.3 for an early metal's d and 0.7 for a metal's p."}, "notes": ["Our DFT code projects the states on free atoms' orbitals, made orthogonal by Löwdin's method, and our own script averages over energy, so counts and shares are approximate.", "A shell's centre is the mean energy of the middle 80% of its filled states, over all its element's atoms, and its marks are the means around their 10% and 90% points. Its count includes its share of the bonds, so a formally empty shell has one too.", "What a shell has below the lowest energy that is counted, as in the 2s bands of N, O and F, is left out, so its count can be short.", "In our tests against measurement (in arXiv:1505.05245 and arXiv:2007.11150), r²SCAN put the d states of Zn and Cd 1.6 to 3.2 eV too high.", "Energies are from the Fermi level, and states are counted down to −12 eV, or −17 for Zn 3d. A shell may have gaps between its marks, so its centre is a mean and needn't be a level. Weight in a distant band can pull a mark far out, and the centre too.", "Densities of states are of both spins, and are converged to about 5%, except beside narrow peaks and in dips. Those at the Fermi level are averaged over about 0.1 eV, so beside a steep edge they take in its tail.", "The rest of the states lies in shells that aren't named, such as most elements' outer s, or in no orbital, as between the atoms. Most metals' empty p shells aren't projected on, so their neighbours' counts and shares take in part of that weight."], "structure": {"origin_choice": 2, "cell": {"a": 12.082}, "sites": [["Zr", "48f", 0.4376, 0.125, 0.125], ["Zn", "16c", 0, 0, 0], ["Zn", "32e", 0.2051, 0.2051, 0.2051], ["N", "16d", 0.5, 0.5, 0.5]], "relaxed_in": "r²SCAN", "starting_structure": "a calculated one from the Materials Project"}, "values": {"filled_shells": {"Zr 4d": {"electrons_per_atom": 3.1, "centre_eV": -2.1, "lower_mark_eV": -5.6, "upper_mark_eV": -0.2}, "Zn 3d": {"electrons_per_atom": 9.9, "centre_eV": -7.31, "lower_mark_eV": -7.8, "upper_mark_eV": -6.9}, "N 2p": {"electrons_per_atom": 4.1, "centre_eV": -4.86, "lower_mark_eV": -6.0, "upper_mark_eV": -3.7}}, "states_at_the_fermi_level_per_eV_per_atom": 0.54, "mean_states_per_eV_per_atom_in_ranges_from_the_fermi_level": {"−1.5 to 0 eV": 0.62, "−0.3 to 0 eV": 0.85, "0 to 0.3 eV": 0.51, "0 to 1.5 eV": 0.47}, "shares_at_the_fermi_level_percent": {"Zr 4d": 79, "N 2p": 2, "Zn 3d": 1, "the rest": 18}, "states_at_the_fermi_level_per_eV_per_atom_of_its_element": {"Zr 4d": 0.99, "Zn 3d": 0.016, "N 2p": 0.06}}, "ground_state": {"method": "r²SCAN", "program": "our DFT code", "energy_above_hull_meV_per_atom": 0, "magnetic_order": "none"}, "notes_on_the_results": {"notes": ["Within 1.5 eV of the Fermi level the density of states, per eV and atom and averaged over about 0.1 eV, is highest (0.95) at −0.10 eV. It stays above half of that from −0.33 to +0.03 eV. Within 1.5 eV of the Fermi level it is lowest (0.22) at the upper end of that range."]}, "run_times": {"this_property": ["Our DFT code, r²SCAN single point with density of states (28 atoms, 5×5×5 k-mesh, 10×10×10 k-mesh for the density of states): 20 s on 16 vCPUs (AMD EPYC)."]}}